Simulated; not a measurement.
{"formula": "Nb2BP", "space_group": "P6_3/mmc", "property": "orbital make-up of the electronic states", "method": {"name": "r²SCAN, with Löwdin's projections of the states", "program": "our DFT code", "known_error": "In our tests on 61 crystals, our DFT code and VASP agreed within 0.05 eV on a centre and 1 point on a share nine times in ten, but another choice of orbitals often changes a share by 10 to 60% of itself, and typically moves a centre by 0.1 eV, or by 0.3 for an early metal's d and 0.7 for a metal's p."}, "notes": ["Our DFT code projects the states on free atoms' orbitals, made orthogonal by Löwdin's method, and our own script averages over energy, so counts and shares are approximate.", "A shell's centre is the mean energy of the middle 80% of its filled states, over all its element's atoms, and its marks are the means around their 10% and 90% points. Its count includes its share of the bonds, so a formally empty shell has one too.", "Energies are from the Fermi level, and states are counted down to −17 eV. A shell may have gaps between its marks, so its centre is a mean and needn't be a level. Weight in a distant band can pull a mark far out, and the centre too.", "Densities of states are of both spins, and are converged to about 5%, except beside narrow peaks and in dips. Those at the Fermi level are averaged over about 0.1 eV, so beside a steep edge they take in its tail.", "The rest of the states lies in shells that aren't named, such as most elements' outer s, or in no orbital, as between the atoms. Most metals' empty p shells aren't projected on, so their neighbours' counts and shares take in part of that weight."], "values": {"filled_shells": {"Nb 4d": {"electrons_per_atom": 4.2, "centre_eV": -3.12, "lower_mark_eV": -7.2, "upper_mark_eV": -0.8}, "B 2p": {"electrons_per_atom": 2.4, "centre_eV": -2.95, "lower_mark_eV": -5.0, "upper_mark_eV": -1.6}, "P 3p": {"electrons_per_atom": 3.5, "centre_eV": -3.81, "lower_mark_eV": -5.8, "upper_mark_eV": -1.6}}, "states_at_the_fermi_level_per_eV_per_atom": 0.27, "mean_states_per_eV_per_atom_in_ranges_from_the_fermi_level": {"−1.5 to 0 eV": 0.36, "−0.3 to 0 eV": 0.28, "0 to 0.3 eV": 0.22, "0 to 1.5 eV": 0.32}, "shares_at_the_fermi_level_percent": {"Nb 4d": 77, "P 3p": 10, "B 2p": 9, "the rest": 4}, "states_at_the_fermi_level_per_eV_per_atom_of_its_element": {"Nb 4d": 0.42, "B 2p": 0.092, "P 3p": 0.11}}, "structure": {"cell": {"a": 3.346, "c": 11.69}, "sites": [["Nb", "4f", "1/3", "2/3", 0.6053], ["B", "2a", 0, 0, 0], ["P", "2c", "1/3", "2/3", 0.25]], "relaxed_in": "r²SCAN", "starting_structure": "a calculated one from the Open Quantum Materials Database"}, "ground_state": {"method": "r²SCAN", "program": "our DFT code", "energy_above_hull_meV_per_atom": 41, "magnetic_order": "none"}, "notes_on_the_results": {"notes": ["Within 1.5 eV of the Fermi level the density of states, per eV and atom and averaged over about 0.1 eV, is highest (0.58) at −0.80 eV. It stays above half of that from −1.28 to −0.38 eV. Within 1.5 eV of the Fermi level it is lowest (0.21) at +0.25 eV."]}, "run_times": {"this_property": ["Our DFT code, r²SCAN single point with density of states (8 atoms, 432 k-points, 3,174-point k-mesh for the density of states): 22 s on 4 vCPUs (AMD EPYC)."]}}